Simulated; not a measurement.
{"formula": "Bi3O4F", "space_group": "C2", "property": "refractive index and optical absorption", "method": {"name": "r²SCAN by independent particles, moved to HSE06's gap, without excitons, local fields, phonons or spin–orbit coupling", "program": "dft", "known_error": "In our tests on 54 crystals with direct gaps over 1.2 eV, it missed the refractive index measured below the gap by 3% on average, while Abbe numbers were about a quarter too high, and absorption near the edge was often only half the measured."}, "notes": ["If p, d or f levels of Bi form a band edge, spin–orbit coupling mixes them, which can shrink the spread between polarisations.", "The onsets share the error of HSE06's gap. In our tests on 56 compounds of Tl, Pb or Bi, HSE06 without spin–orbit coupling missed the measured gap by 0.5 eV on average, and was usually too wide.", "Coordinates of k are in the reciprocal axes of the conventional cell.", "The remaining notes are on the crystal's structure and ground state.", "With spin–orbit coupling a gap in r²SCAN is usually too narrow, so it needn't be nearer the real one than the gap without."], "caution": "Some of these results are doubtful; see the notes after them.", "structure": {"cell": {"a": 17.62, "b": 5.654, "c": 5.755, "beta": 100.12}, "sites": [["Bi", "2a", 0, 0, 0], ["Bi", "2b", 0, 0.4157, 0.5], ["Bi", "4c", 0.1565, 0.9196, 0.5368], ["Bi", "4c", 0.1569, 0.5017, 0.0297], ["O", "4c", 0.0689, 0.1409, 0.3618], ["O", "4c", 0.0705, 0.278, 0.8612], ["O", "4c", 0.0999, 0.7582, 0.7998], ["O", "4c", 0.1035, 0.6661, 0.2984], ["F", "4c", 0.248, 0.5203, 0.7403]], "relaxed_in": "r²SCAN", "starting_structure": "a calculated one from the Alexandria database"}, "values": {"refractive_index_at_long_wavelengths": 2.17, "electronic_permittivity": 4.71, "refractive_index_at_589_nm": 2.25, "refractive_index_at_589_nm_by_polarisation": {"along b": 2.22, "at 18° from a": 2.25, "at 28° from c": 2.3}, "birefringence_at_long_wavelengths": 0.073, "birefringence_at_589_nm": 0.085, "abbe_number": 19, "onset_of_direct_absorption_at_1_per_μm_eV": 3.66, "onset_above_band_gap_eV": 0.07, "onset_of_direct_absorption_at_10_per_μm_eV": 4.43, "direct_absorption_at_589_nm_per_μm": 0, "efficiency_of_an_ideal_solar_cell_0.5_μm_thick_by_direct_absorption_percent": 0.6}, "ground_state": {"method": "r²SCAN", "program": "dft", "energy_above_hull_meV_per_atom": 31, "magnetic_order": "none"}, "notes_on_the_results": {"notes": ["Every transition is moved up by 0.59 eV, which makes the least direct gap 3.63 eV, as in HSE06. The band gap in HSE06 is 3.59 eV, and without phonons nothing is absorbed between the two.", "The transition across r²SCAN's least direct gap, at the zone-boundary point k = (1, 0, 0), is allowed: its Kane energy 2|p|²/m is 1.82 eV, as a mean over polarisations.", "Some polarisation reaches 1 per μm at 3.63 eV, and at 3.97 eV all of them do, a spread of 0.34 eV. The first polarisation lies along a and the last along b, 90° apart.", "Up to 11 eV, the mean ε₂, smoothed by 0.1 eV, has a peak of 6.7 at 6.7 eV.", "Spin–orbit coupling, which is left out, narrows the least direct gap by 0.30 eV, and may move the onsets by as much.", "The remaining notes are on the crystal's structure and ground state.", "Another structure of this formula, one from the Materials Project in space group P2/c, lies 17 meV per atom below the crystal.", "Without spin–orbit coupling, a wide gap in r²SCAN of an oxide of Bi is typically within about 10% of the measured edge of absorption."]}, "run_times": {"this_property": ["HSE06 single point with band energies (16 atoms, 36 k-points, bands at 3 k-points): 24 s on 16 vCPUs (AMD EPYC).", "r²SCAN single point with independent-particle optics (16 atoms, 60 k-points, 133 bands, k·p interpolation between the k-points): 2.5 min on 4 vCPUs (Intel Xeon).", "r²SCAN single point with independent-particle optics (16 atoms, 60 k-points, 1 k-point for the optics, 28 empty bands): 87 s on 4 vCPUs (Intel Xeon).", "Together these used 22 vCPU-minutes."]}}